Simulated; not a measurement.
{"formula": "Ba3Ca3As4P2", "space_group": "P-62m", "property": "phonon spectrum", "method": {"name": "harmonic phonons by finite displacements in r²SCAN+rVV10", "program": "The DFT code for the forces and phonopy 4.13 for the interpolation, with our own scripts for the force constants and sums", "known_error": "In our tests of r²SCAN on insulators without moments, the highest optical frequency at Γ, without any longitudinal shift, was typically 1.3% from the measured one (91 crystals) and the entropy at 298 K 1.2% (62), with nine in ten within about 6 and 4%, but one soft polar mode was 30% too low."}, "notes": ["The force constants are from frozen waves at 4 distinct wavevectors, on a superlattice that is at least 12 Å across.", "The LO–TO splitting is from Born charges and ε∞ found by perturbation theory with r²SCAN.", "The sums over the modes are given whether or not the crystal survives to each temperature, and leave out anharmonicity and thermal expansion.", "An instability between the calculated wavevectors could be missed, as could a weak one to a uniform strain.", "The Debye temperature is that of a Debye spectrum with the same mean frequency, and can lie far from the usual one, which rests on the sound waves.", "The dispersion's lines are in the reciprocal axes of the conventional cell, and run from Γ up to the wave that doubles the primitive cell. A point with * is interpolated, which is least sure for the lowest branches, and can make a real mode imaginary. At ζ = 0 the longitudinal modes have their shift for that direction."], "caution": "The crystal's structure or ground state is in some doubt; see the notes after the results.", "structure": {"cell": {"a": 8.148, "c": 6.315}, "sites": [["Ba", "3f", 0.3578, 0, 0], ["Ca", "3g", 0.6937, 0, 0.5], ["As", "4h", "1/3", "2/3", 0.3065], ["P", "2e", 0, 0, 0.1889]], "relaxed_in": "r²SCAN+rVV10", "starting_structure": "a calculated one from the Open Quantum Materials Database"}, "values": {"has_imaginary_modes": false, "highest_frequency_cm-1": 304, "optical_frequencies_at_gamma_cm-1": [69, 69, 84, 84, 90, 90, 100, 100, 101, 110, 112, 112, 116, 116, 126, 126, 131, 142, 142, 157, 157, 173, 178, 179, 179, 179, 206, 206, 210, 210, 265, 267, 301], "frequencies_at_zone_boundary_cm-1": {"A": [45, 45, 57, 73, 73, 80, 80, 86, 86, 93, 98, 111, 111, 114, 114, 116, 116, 118, 136, 150, 150, 157, 157, 157, 170, 172, 181, 181, 184, 203, 203, 224, 224, 268, 271, 304], "M": [48, 49, 56, 59, 61, 71, 82, 84, 85, 88, 96, 107, 109, 110, 115, 118, 118, 118, 118, 125, 142, 148, 155, 158, 159, 178, 184, 187, 203, 205, 206, 213, 237, 266, 266, 301], "L": [52, 53, 59, 61, 63, 67, 75, 78, 90, 92, 102, 107, 107, 116, 116, 117, 119, 129, 133, 148, 152, 153, 155, 155, 167, 173, 175, 185, 188, 204, 209, 224, 224, 268, 269, 303]}, "dispersion_cm-1": {"(ζ, 0, 0)": {"ζ = 0": [0, 0, 0, 69, 69, 84, 84, 90, 90, 100, 100, 101, 110, 112, 112, 116, 117, 126, 127, 131, 143, 143, 157, 163, 173, 178, 179, 179, 188, 206, 206, 210, 243, 265, 267, 301], "ζ = 1/4*": [27, 27, 47, 67, 70, 75, 80, 84, 87, 98, 100, 105, 108, 110, 114, 116, 116, 119, 122, 129, 146, 147, 153, 159, 168, 178, 179, 186, 197, 205, 206, 211, 240, 265, 267, 301], "ζ = 1/2": [48, 49, 56, 59, 61, 71, 82, 84, 85, 88, 96, 107, 109, 110, 115, 118, 118, 118, 118, 125, 142, 148, 155, 158, 159, 178, 184, 187, 203, 205, 206, 213, 237, 266, 266, 301]}, "(ζ, ζ, 0)": {"ζ = 0": [0, 0, 0, 69, 69, 84, 84, 90, 90, 100, 100, 101, 110, 112, 112, 116, 117, 126, 127, 131, 143, 143, 157, 163, 173, 178, 179, 179, 188, 206, 206, 210, 243, 265, 267, 301], "ζ = 1/3*": [50, 50, 51, 57, 57, 63, 82, 92, 92, 94, 94, 105, 105, 113, 115, 115, 118, 118, 120, 124, 146, 146, 153, 153, 158, 178, 188, 188, 199, 205, 205, 227, 227, 266, 266, 301], "ζ = 1/2": [48, 49, 56, 59, 61, 71, 82, 84, 85, 88, 96, 107, 109, 110, 115, 118, 118, 118, 118, 125, 142, 148, 155, 158, 159, 178, 184, 187, 203, 205, 206, 213, 237, 266, 266, 301]}, "(0, 0, ζ)": {"ζ = 0": [0, 0, 0, 69, 69, 84, 84, 90, 90, 100, 100, 101, 110, 112, 112, 116, 116, 126, 126, 143, 143, 157, 157, 158, 178, 179, 179, 179, 196, 206, 206, 210, 210, 265, 267, 301], "ζ = 1/4*": [30, 30, 56, 72, 72, 72, 84, 84, 86, 86, 99, 111, 111, 114, 114, 121, 121, 123, 125, 147, 147, 156, 158, 158, 169, 176, 180, 180, 192, 203, 203, 218, 218, 266, 269, 302], "ζ = 1/2": [45, 45, 57, 73, 73, 80, 80, 86, 86, 93, 98, 111, 111, 114, 114, 116, 116, 118, 136, 150, 150, 157, 157, 157, 170, 172, 181, 181, 184, 203, 203, 224, 224, 268, 271, 304]}}, "density_of_states": {"bin_width_cm-1": 20, "percent_of_modes": [0, 1, 7, 12, 9, 18, 6, 12, 7, 7, 7, 4, 0, 6, 0, 3]}, "mean_frequency_cm-1": 140, "mean_frequency_by_element_cm-1": {"Ba": 97, "Ca": 154, "As": 131, "P": 205}, "debye_temperature_of_the_mean_frequency_K": 269, "widest_gap_cm-1": 30, "branch_groups": [{"branches": 33, "range_cm-1": [0, 243], "kinetic_energy_percent": {"As": 30, "Ba": 27, "Ca": 27, "P": 15}}, {"branches": 2, "range_cm-1": [265, 271], "kinetic_energy_percent": {"As": 98}}, {"branches": 1, "range_cm-1": [301, 304], "kinetic_energy_percent": {"P": 99}}], "zero_point_energy_meV_per_atom": 26.1, "vibrational_free_energy_meV_per_atom": {"50 K": 25, "100 K": 20, "200 K": -3, "298 K": -37, "600 K": -186, "1000 K": -443}, "vibrational_entropy_J_per_K_mol_atoms": {"50 K": 5.0, "100 K": 14.6, "200 K": 28.8, "298 K": 38.1, "600 K": 55.1, "1000 K": 67.8}, "isochoric_heat_capacity_J_per_K_mol_atoms": {"50 K": 9.5, "100 K": 17.7, "200 K": 22.6, "298 K": 23.8, "600 K": 24.7, "1000 K": 24.8}, "isochoric_specific_heat_at_298_K_J_per_g_K": 0.32, "mean_on_site_force_constant_N_per_m": {"Ba": 89, "Ca": 59, "As": 97, "P": 84}, "rms_displacement_along_one_axis_at_298_K_Å": {"Ba": 0.102, "Ca": 0.109, "As": 0.112, "P": 0.109}, "rms_displacement_along_one_axis_at_0_K_Å": {"Ba": 0.039, "Ca": 0.055, "As": 0.047, "P": 0.056}, "rms_displacement_by_axis_at_298_K_Å": {"Ba": {"c": 0.1, "perpendicular to c": 0.102}, "Ca": {"c": 0.112, "perpendicular to c": 0.107}, "As": {"c": 0.098, "perpendicular to c": 0.118}, "P": {"c": 0.104, "perpendicular to c": 0.112}}}, "ground_state": {"method": "r²SCAN+rVV10", "program": "dft", "energy_above_hull_meV_per_atom": 65, "magnetic_order": "none"}, "notes_on_the_results": {"notes": ["The optical frequencies at Γ are without the shift of the longitudinal modes, which takes none above the highest.", "The zone's boundary is listed only where a wave doubles the cell. The softest mode there has 53% of its kinetic energy on Ba and 38% on As, and moves the atoms mostly perpendicular to c.", "The remaining notes are on the crystal's structure and ground state.", "At its size, the gap in r²SCAN+rVV10 is typically 20 to 40% too narrow, by our tests, and can be under half the real one."]}, "run_times": {"this_property": ["r²SCAN+rVV10 single point (12 atoms, 288 k-points): 57 s on 4 vCPUs (Intel Xeon).", "r²SCAN+rVV10 single point, 33 runs: from 25 s (12 atoms, 288 k-points) to 1.7 min (24 atoms, 144 k-points) on 16 vCPUs (AMD EPYC), summing to 42 min.", "r²SCAN DFPT permittivity and Born charges with their ground state (12 atoms, 80 k-points, 288-point k-mesh for the density and further k-points of its own for the field's response): 52 s on 16 vCPUs (AMD EPYC).", "phonopy, phonon spectrum and thermal properties from given force constants (12 atoms): 2 s on 4 vCPUs (AMD EPYC).", "phonopy, phonon density of states from given force constants (12 atoms): 2 s on 4 vCPUs (Intel Xeon).", "phonopy, phonon dispersion from given force constants (12 atoms): 1 s on 4 vCPUs (Intel Xeon).", "Together these used 11 vCPU-hours."]}}